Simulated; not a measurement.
{"formula": "Fe3O4", "space_group": "Imma", "property": "the elastic constants, and the bulk, shear and Young's moduli", "method": {"name": "small strains, starting from the crystal as relaxed in r²SCAN+U (U = 2.5 eV on Fe)", "program": "our DFT code", "run_in": "r²SCAN+U", "as_run": ["Our DFT code strained the relaxed crystal, in r²SCAN+U."], "in_general": "The cell is strained slightly along each independent direction, its atoms are relaxed, and the elastic constants are read from the stresses, in the ground state's own method and magnetic order. The moduli are Hill's means for a dense polycrystal at 0 K. They say how a perfect crystal gives at first, and nothing of when it yields or breaks. Our DFT code, VASP or ABINIT gives the forces and stresses, and our own scripts fit the constants to them. Outside our DFT code they also relax the atoms, and they correct VASP's stress for its cutoff."}, "notes": ["Our DFT code strained the relaxed crystal, in r²SCAN+U."], "caution": "Some of these results are doubtful; see the notes after them.", "values": {"bulk_modulus_in_GPa": null, "shear_modulus_in_GPa": null, "Young's_modulus_in_GPa": null}, "structure": {"cell": {"a": 5.914, "b": 5.979, "c": 8.506}, "sites": [["Fe", "4a", 0, 0, 0], ["Fe", "4c", 0.25, 0.25, 0.25], ["Fe", "4e", 0, 0.25, 0.6309], ["O", "8h", 0, 0.0041, 0.2382], ["O", "8i", 0.2358, 0.25, 0.9982]], "relaxed_in": "r²SCAN+U (U = 2.5 eV on Fe)", "starting_structure": "a measured one from the Crystallography Open Database"}, "notes_on_the_results": {"notes": ["Stiffness: no reliable result. A strained cell lies 1.0 meV per atom lower than it would if its stress were linear in the strain, so the stresses give no reliable elastic constants. That can happen where a strain lets an open shell's orbitals or spins settle into another state, or where the crystal is near an instability.", "A linear fit to the stresses all the same gives, in GPa, C₁₁ = 293, C₁₂ = 122, C₁₃ = 154, C₂₂ = 306, C₂₃ = 145, C₃₃ = 261, C₄₄ = 42.5, C₅₅ = 68.5, C₆₆ = 10.8 (atoms relaxed under strains of about 1%, x along a and y in the plane of a and b). Hill's mean of those gives a bulk modulus of 189 GPa and a shear modulus of 42.6 GPa. These numbers may be far off, and don't count as results."]}, "run_times": {"this_calculation": ["Our DFT code, r²SCAN+U relaxation in a fixed cell for the elastic constants, 7 runs (14 atoms, 12×12×12 k-mesh, spin-polarised): from 3.0 min (1 step) to 40 min (9 steps) on 16 vCPUs, summing to 2.6 h.", "Our DFT code, r²SCAN+U single point for the elastic constants (14 atoms, 12×12×12 k-mesh, spin-polarised): 1.7 min on 16 vCPUs (Intel Xeon).", "Together these used 42 vCPU-hours."]}}